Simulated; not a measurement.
{"material": "TeO₂ on SnS", "family": "stacked monolayers of unlike semiconductors", "design": {"first": "SnS", "second": "TeO2"}, "what": "The band offsets of one monolayer on another. The barrier for an electron is the second sheet's conduction edge less the first's, and for a hole the first's valence edge less the second's. Where a sheet's two faces are of different elements, the one named last faces the other sheet. A polar sheet's free structure may be given either way up. No sheet's stability was tested. Structures are Cartesian, in Å.", "method": "The programs are VASP 6.6.1 (our patched build r9) and our DFT code, both without spin polarisation. Each free sheet is relaxed in r²SCAN+rVV10 in VASP, within its structure type, after a rough relaxation in PBEsol. Its band edges against the vacuum are from HSE06 in VASP, plus a shift by spin–orbit coupling. Its r²SCAN edges, which are given for comparison, are also VASP's, without the coupling. For SnS, the spin–orbit shift is from r²SCAN in VASP. For TeO₂, the spin–orbit shift is from r²SCAN in VASP. A slightly strained common cell gives the spacing, the binding and the dipole that joining makes, which is added to the offsets. The stack is relaxed in r²SCAN+rVV10 in VASP, with no dipole correction, and then in our DFT code, with a dipole correction, to forces of 0.03 eV/Å. Its binding and dipole are from single points in r²SCAN+rVV10 in our DFT code, with a dipole correction and without spin–orbit coupling. The common cell stands for a twisted or incommensurate stack, on which the spacing and binding depend. The sheets' mixing of states and screening of each other are left out, as are excitons, and an alloy is one ordered cell. The check against measurements used only VASP, with spin–orbit shifts from r²SCAN, so the steps in our DFT code are untested against measurement.", "check_against_measurements": {"summary": "No barrier for electrons was scored against a measurement in this family. Five between dichalcogenides of Mo, W or Pt were missed by 0.07 eV on average (Baranowski 2017, Li 2021, Catanzaro 2023, Zhao 2024, Zhang 2025). The one that was found for another sheet, from MoS₂ into BN, is converted from two measurements for holes that disagree (Xing 2020, Huberich 2026), and the calculation is 1.3 eV under their mean. The barrier for holes failed its check, mostly through doubtful measurements that it missed by up to 2.8 eV, as from WSe₂ into SnS₂ (Zribi 2019). It was 0.4 to 0.5 eV too small into BN from three dichalcogenides (Ulstrup 2019, Sushko 2020, Magorrian 2022), and 0.4 too large from MoSe₂ into PbI₂ (Xiao 2020). From WS₂ into GaS it is 0.97 eV, against 0.58 for stoichiometric GaS and 0.92 for a sulphur-poor film (Lu 2021). The least change below is a guess from those misses. No binding energy was checked.", "properties": {"barrier for electrons": {"bar": "unchecked", "least_change_taken_as_resolved": "0.6 eV"}}, "failed": {"barrier for holes": "an error in a change of 1.12 eV, against a bar of 0.35 and 1.07 for predicting no change, mostly through three doubtful measurements among nine"}}, "caution": "Some of these results are doubtful; see the notes after them.", "first": {"name": "SnS", "formula": "SnS", "structure_type": "puckered, like black phosphorus", "edges_against_the_facing_vacuum_eV": {"r2SCAN": {"valence": -4.925, "conduction": -3.03}, "HSE06": {"valence": -5.128, "conduction": -2.912}, "HSE06_with_spin_orbit_shift": {"valence": -5.123, "conduction": -2.997}}, "edges_in_this_cell's_zone": ["0.56 Å⁻¹ from Γ", "0.66 Å⁻¹ from Γ"], "gap_eV": 2.126, "least_direct_gap_eV": 2.324, "vacuum_rise_from_far_to_facing_side_eV": -0.0, "before_relaxing": {"symbols": ["Sn", "S", "Sn", "S"], "cell": [[4.026, 0.0, 0.0], [0.0, 4.4408, 0.0], [0.0, 0.0, 16.5864]], "positions": [[0.0, 0.177632, 9.5864], [2.013, 2.042768, 9.5864], [2.013, 2.398032, 7.0], [0.0, -0.177632, 7.0]]}, "relaxed": {"symbols": ["Sn", "S", "Sn", "S"], "cell": [[3.966142, 0.0, 0.0], [0.0, 4.347258, 0.0], [0.0, 0.0, 16.953471]], "positions": [[0.0, 0.215361, 9.953471], [1.983071, 1.958268, 9.53263], [1.983071, 2.38899, 7.0], [0.0, 4.131897, 7.420841]]}}, "second": {"name": "TeO2", "formula": "TeO2", "structure_type": "as in tellurite", "edges_against_the_facing_vacuum_eV": {"r2SCAN": {"valence": -6.157, "conduction": -3.107}, "HSE06": {"valence": -6.6, "conduction": -2.851}, "HSE06_with_spin_orbit_shift": {"valence": -6.601, "conduction": -2.936}}, "edges_in_this_cell's_zone": ["Γ", "Γ"], "gap_eV": 3.665, "least_direct_gap_eV": 3.665, "vacuum_rise_from_far_to_facing_side_eV": -0.0, "before_relaxing": {"symbols": ["Te", "Te", "O", "O", "O", "O", "O", "O", "Te", "Te", "O", "O"], "cell": [[5.464, 0.0, 0.0], [0.0, 5.607, 0.0], [0.0, 0.0, 18.18818]], "positions": [[5.324668, 4.923507, 10.516627], [0.139332, 0.683493, 7.671553], [4.715432, 4.608954, 8.769145], [4.250992, 3.285702, 11.18818], [0.748568, 0.998046, 9.419035], [3.945008, 0.482202, 11.18818], [1.518992, 5.124798, 7.0], [1.213008, 2.321298, 7.0], [2.871332, 2.120007, 10.516627], [2.592668, 3.486993, 7.671553], [1.983432, 3.801546, 9.419035], [3.480568, 1.805454, 8.769145]]}, "relaxed": {"symbols": ["Te", "Te", "O", "O", "O", "O", "O", "O", "Te", "Te", "O", "O"], "cell": [[5.192909, 0.0, 0.0], [0.0, 5.571095, 0.0], [0.0, 0.0, 17.974703]], "positions": [[5.083525, 4.874988, 10.424034], [0.109384, 0.696107, 7.550669], [4.474066, 4.613458, 8.643875], [4.180796, 3.175455, 10.974703], [0.718843, 0.957636, 9.330829], [3.608567, 0.389907, 10.974703], [1.584341, 5.181187, 7.0], [1.012113, 2.39564, 7.0], [2.705839, 2.08944, 10.424034], [2.48707, 3.481654, 7.550669], [1.877612, 3.743184, 9.330829], [3.315297, 1.827911, 8.643875]]}}, "alignment": "type II, with electrons in TeO₂ and holes in SnS, 2.11 eV apart", "barriers_from_first_into_second_eV": {"electron": -0.018, "hole": 1.557}, "stack": {"principal_strains": [[0.0088, -0.0053], [0.0054, -0.0086]], "spacing_A": 3.001, "rigid_binding_meV_per_A2": 16.99, "rise_of_second_sheet_by_the_dipole_eV": -0.079, "before_relaxing": {"symbols": ["Sn", "S", "Sn", "S", "Sn", "S", "Sn", "S", "Sn", "S", "Sn", "S", "Sn", "S", "Sn", "S", "Sn", "S", "Sn", "S", "Sn", "S", "Sn", "S", "Sn", "S", "Sn", "S", "Sn", "S", "Sn", "S", "Sn", "S", "Sn", "S", "Sn", "S", "Sn", "S", "Te", "Te", "O", "O", "O", "O", "O", "O", "Te", "Te", "O", "O", "Te", "Te", "O", "O", "O", "O", "O", "O", "Te", "Te", "O", "O", "Te", "Te", "O", "O", "O", "O", "O", "O", "Te", "Te", "O", "O", "Te", "Te", "O", "O", "O", "O", "O", "O", "Te", "Te", "O", "O", "Te", "Te", "O", "O", "O", "O", "O", "O", "Te", "Te", "O", "O", "Te", "Te", "O", "O", "O", "O", "O", "O", "Te", "Te", "O", "O"], "cell": [[11.77748, 0.0, 0.0], [-4.086689, 14.690483, 0.0], [0.0, 0.0, 24.456174]], "positions": [[5.132065, 11.606834, 9.953471], [5.046168, 8.959841, 9.53263], [5.360529, 8.668738, 7.0], [7.990537, 8.959841, 7.420841], [8.304899, 8.668738, 9.953471], [8.219001, 6.021745, 9.53263], [8.533363, 5.730641, 7.0], [-0.614108, 6.021745, 7.420841], [-0.756675, 11.606834, 9.953471], [-0.842572, 8.959841, 9.53263], [-0.528211, 8.668738, 7.0], [2.101798, 8.959841, 7.420841], [2.416159, 8.668738, 9.953471], [2.330262, 6.021745, 9.53263], [2.644623, 5.730641, 7.0], [5.274631, 6.021745, 7.420841], [5.588993, 5.730641, 9.953471], [5.503095, 3.083648, 9.53263], [5.817457, 2.792545, 7.0], [8.447465, 3.083648, 7.420841], [8.761826, 2.792545, 9.953471], [8.675929, 0.145552, 9.53263], [4.903601, 14.544931, 7.0], [11.620299, 0.145552, 7.420841], [-0.299747, 5.730641, 9.953471], [-0.385644, 3.083648, 9.53263], [-0.071283, 2.792545, 7.0], [2.558725, 3.083648, 7.420841], [2.873087, 2.792545, 9.953471], [2.787189, 0.145552, 9.53263], [-0.985139, 14.544931, 7.0], [5.731559, 0.145552, 7.420841], [1.959231, 14.544931, 9.953471], [1.873334, 11.897938, 9.53263], [2.187695, 11.606834, 7.0], [4.817704, 11.897938, 7.420841], [-3.929509, 14.544931, 9.953471], [7.762074, 11.897938, 9.53263], [8.076435, 11.606834, 7.0], [-1.071036, 11.897938, 7.420841], [5.019832, 9.403371, 14.03214], [-1.315983, 8.075525, 16.905505], [4.358798, 9.460849, 15.812299], [3.436909, 8.335161, 13.481471], [-0.65495, 8.018046, 15.125345], [1.647452, 6.156548, 13.481471], [2.056396, 11.322347, 17.456174], [0.26694, 9.143735, 17.456174], [1.628645, 8.076016, 14.03214], [2.075203, 9.402879, 16.905505], [1.654862, 9.920111, 15.125345], [2.048987, 7.558786, 15.812299], [7.583428, 14.300199, 14.03214], [1.247614, 12.972353, 16.905505], [6.922395, 14.357677, 15.812299], [6.000506, 13.231989, 13.481471], [1.908647, 12.914874, 15.125345], [4.211048, 11.053376, 13.481471], [8.706682, 1.528692, 17.456174], [2.830537, 14.040562, 17.456174], [4.192242, 12.972844, 14.03214], [4.6388, 14.299707, 16.905505], [4.218459, 14.816938, 15.125345], [4.612583, 12.455613, 15.812299], [7.063176, 2.05813, 14.03214], [0.727362, 0.730284, 16.905505], [6.402143, 2.115608, 15.812299], [5.480254, 0.98992, 13.481471], [1.388395, 0.672805, 15.125345], [-0.395893, 13.50179, 13.481471], [4.099741, 3.977106, 17.456174], [2.310285, 1.798494, 17.456174], [3.67199, 0.730775, 14.03214], [4.118548, 2.057638, 16.905505], [3.698207, 2.574869, 15.125345], [4.092331, 0.213544, 15.812299], [9.626773, 6.954957, 14.03214], [3.290959, 5.627111, 16.905505], [8.96574, 7.012435, 15.812299], [8.04385, 5.886748, 13.481471], [3.951992, 5.569633, 15.125345], [6.254393, 3.708135, 13.481471], [6.663337, 8.873934, 17.456174], [4.873881, 6.695321, 17.456174], [6.235586, 5.627603, 14.03214], [6.682145, 6.954465, 16.905505], [6.261804, 7.471697, 15.125345], [6.655928, 5.110372, 15.812299], [0.41289, 11.851785, 14.03214], [5.854555, 10.523939, 16.905505], [-0.248143, 11.909263, 15.812299], [-1.170033, 10.783575, 13.481471], [6.515588, 10.46646, 15.125345], [8.81799, 8.604962, 13.481471], [-2.550545, 13.770761, 17.456174], [7.437478, 11.592149, 17.456174], [8.799183, 10.52443, 14.03214], [-2.531738, 11.851293, 16.905505], [-2.952079, 12.368524, 15.125345], [9.219525, 10.007199, 15.812299], [2.456235, 4.506544, 14.03214], [7.8979, 3.178698, 16.905505], [1.795201, 4.564021, 15.812299], [0.873312, 3.438334, 13.481471], [8.558933, 3.121219, 15.125345], [10.861334, 1.259721, 13.481471], [-0.507201, 6.42552, 17.456174], [9.480823, 4.246907, 17.456174], [10.842528, 3.179189, 14.03214], [-0.488393, 4.506052, 16.905505], [-0.908734, 5.023283, 15.125345], [11.262869, 2.661958, 15.812299]]}, "relaxed": {"symbols": ["Sn", "S", "Sn", "S", "Sn", "S", "Sn", "S", "Sn", "S", "Sn", "S", "Sn", "S", "Sn", "S", "Sn", "S", "Sn", "S", "Sn", "S", "Sn", "S", "Sn", "S", "Sn", "S", "Sn", "S", "Sn", "S", "Sn", "S", "Sn", "S", "Sn", "S", "Sn", "S", "Te", "Te", "O", "O", "O", "O", "O", "O", "Te", "Te", "O", "O", "Te", "Te", "O", "O", "O", "O", "O", "O", "Te", "Te", "O", "O", "Te", "Te", "O", "O", "O", "O", "O", "O", "Te", "Te", "O", "O", "Te", "Te", "O", "O", "O", "O", "O", "O", "Te", "Te", "O", "O", "Te", "Te", "O", "O", "O", "O", "O", "O", "Te", "Te", "O", "O", "Te", "Te", "O", "O", "O", "O", "O", "O", "Te", "Te", "O", "O"], "cell": [[11.77748, 0.0, 0.0], [-4.086689, 14.690483, 0.0], [0.0, 0.0, 24.003242]], "positions": [[5.210905, 11.670466, 9.950257], [5.104523, 8.975261, 9.671066], [5.415212, 8.687685, 7.115879], [8.058363, 8.961232, 7.38784], [8.331957, 8.695298, 9.947591], [8.341337, 6.015818, 9.613823], [8.672656, 5.725791, 7.094248], [-0.482544, 6.001525, 7.538055], [-0.701102, 11.63737, 9.920642], [-0.791695, 8.961331, 9.660558], [-0.456702, 8.654668, 7.129109], [2.183107, 8.936812, 7.455466], [2.481929, 8.703653, 10.001193], [2.455559, 6.01097, 9.658098], [2.741132, 5.738819, 7.117195], [5.387178, 6.019484, 7.46336], [5.726837, 5.695216, 9.973029], [5.673668, 3.045803, 9.606924], [5.975615, 2.783139, 7.073916], [8.607078, 3.073271, 7.513786], [8.917452, 2.777342, 10.041543], [8.864851, 0.138247, 9.650534], [5.037178, 14.563427, 7.097081], [11.78798, 0.153915, 7.433964], [-0.151343, 5.711769, 10.078384], [-0.224809, 3.052324, 9.66298], [0.066931, 2.817715, 7.114718], [2.704621, 3.083069, 7.505113], [3.043554, 2.776483, 10.021433], [2.97841, 0.136183, 9.619017], [-0.834749, 14.551106, 7.065705], [5.907773, 0.124489, 7.415605], [2.075856, 14.53163, 9.963218], [2.026846, 11.866335, 9.62545], [2.294285, 11.598996, 7.082961], [4.964327, 11.899854, 7.394404], [-3.784543, 14.557682, 9.948], [7.926177, 11.900055, 9.633066], [8.172846, 11.616376, 7.075096], [-0.928545, 11.891208, 7.36896], [4.968291, 9.3694, 13.54234], [-1.372035, 8.071929, 16.431128], [4.312481, 9.418163, 15.334312], [3.388509, 8.260139, 13.01886], [-0.720458, 8.055954, 14.640099], [1.524155, 6.148832, 13.011114], [2.026981, 11.358157, 16.946594], [0.204269, 9.190193, 16.971851], [1.544112, 8.080906, 13.558254], [2.024457, 9.420058, 16.418662], [1.635397, 9.935786, 14.623726], [1.953045, 7.565944, 15.350646], [7.497963, 14.305839, 13.504343], [1.181996, 12.985144, 16.392236], [6.839428, 14.330223, 15.297456], [5.930391, 13.189042, 12.940452], [1.826011, 12.954597, 14.593488], [4.121386, 10.99418, 12.97586], [8.701517, 1.534441, 16.881778], [2.758377, 14.09039, 16.91495], [4.105659, 12.950769, 13.495636], [4.585005, 14.294939, 16.352302], [8.258963, 0.109536, 14.555648], [4.506491, 12.436721, 15.284438], [6.972758, 2.081795, 13.485821], [0.646891, 0.736729, 16.394095], [6.33621, 2.080649, 15.284545], [5.372908, 0.99039, 12.942851], [1.291225, 0.71621, 14.600232], [-0.488838, 13.472535, 12.960048], [4.060342, 3.98461, 16.947331], [2.225385, 1.835135, 16.939605], [3.561972, 0.716494, 13.504137], [4.04478, 2.061322, 16.373101], [3.632341, 2.583188, 14.585708], [3.976097, 0.208729, 15.294367], [9.572144, 6.935508, 13.55807], [3.220519, 5.62722, 16.431035], [8.928906, 6.96867, 15.355318], [7.979361, 5.851633, 13.017947], [3.87986, 5.626468, 14.64637], [6.123893, 3.722679, 12.986487], [6.619797, 8.901034, 16.997139], [4.804116, 6.723269, 17.001123], [6.158931, 5.643354, 13.586203], [6.625445, 6.96772, 16.461091], [6.248127, 7.490343, 14.672142], [6.574472, 5.106363, 15.373668], [0.353196, 11.841313, 13.52164], [5.787295, 10.527512, 16.416999], [-0.302513, 11.875527, 15.309372], [-1.237993, 10.726722, 12.995907], [6.448137, 10.490705, 14.628956], [8.717862, 8.571002, 13.028919], [-2.598314, 13.796738, 16.938927], [7.366711, 11.632157, 16.962767], [8.713609, 10.518184, 13.550255], [-2.591053, 11.860145, 16.40533], [-2.988994, 12.370658, 14.612346], [-2.658151, 10.004162, 15.3423], [2.401465, 4.522865, 13.533369], [7.83209, 3.168284, 16.375124], [1.740434, 4.539248, 15.326191], [0.832681, 3.408675, 12.977072], [8.470348, 3.16389, 14.574567], [10.741173, 1.256039, 12.967424], [-0.526027, 6.436309, 16.965216], [9.402496, 4.280995, 16.930766], [10.779825, 3.186323, 13.510986], [-0.547962, 4.509495, 16.39698], [-0.93515, 5.039455, 14.606876], [-0.615336, 2.664979, 15.304423]]}}, "notes_on_the_results": {"warnings": ["One barrier is too near zero for this method to settle the type of alignment."]}, "run_times": ["relaxation in r²SCAN+rVV10, in our DFT code (112 atoms): 110 s on 16 vCPUs (AMD EPYC).", "single point in r²SCAN+rVV10, in our DFT code, 3 runs (40 to 112 atoms): 28 to 41 s each on 16 vCPUs (AMD EPYC, Intel Xeon)."]}